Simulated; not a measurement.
{"formula": "Si", "space_group": "Fd-3m", "property": "the optical frequencies, with the atoms that move in each", "method": {"name": "lattice dynamics at Γ, starting from the crystal as relaxed in rVV10", "program": "VASP 6.6.1", "run_in": "rVV10", "as_run": ["VASP calculated the vibrations at Γ from displacements in rVV10, for the relaxed crystal."], "in_general": "The harmonic frequencies at the zone centre of the primitive cell are calculated in the ground state's own method and magnetic order, for a metal or an insulator. They leave out the longitudinal shift, anharmonicity and the rest of the zone, so they can't show that a crystal is stable. Against 15 or more crystals' measurements, r²SCAN's and HSE06's highest frequency was typically 2 or 3% off, more if soft. Our DFT code gives the force constants, or VASP the forces on displaced atoms, from which our own scripts take them. The scripts impose the crystal's symmetry and the acoustic sum rule, and find the modes."}, "notes": ["VASP calculated the vibrations at Γ from displacements in rVV10, for the relaxed crystal."], "values": {"lowest_optical_vibration_at_Γ_in_cm⁻¹": 498, "highest_vibration_at_Γ_without_the_longitudinal_shift_in_cm⁻¹": 498}, "structure": {"origin_choice": 2, "cell": {"a": 5.49}, "sites": [["Si", "8a", 0.125, 0.125, 0.125]], "relaxed_in": "rVV10", "starting_structure": "a measured one from the Crystallography Open Database"}, "notes_on_the_results": {"notes": ["Optical vibrations at Γ in cm⁻¹: 498 (×3).", "The root mean square of all the frequencies at Γ, with the three acoustic ones as zero, is 352 cm⁻¹."]}, "run_times": {"this_calculation": ["VASP, rVV10 forces in one displaced cell for Γ phonons (2 atoms, 7×7×7 k-mesh): 17 s on 16 vCPUs (AMD EPYC)."]}}